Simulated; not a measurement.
{"formula": "KAuSe", "space_group": "Cmcm", "property": "electronic permittivity and Born charges", "method": {"name": "HSE06 perturbation theory, with the ions held, on the structure from r²SCAN+rVV10", "program": "dft", "known_error": "In our tests of HSE06 on 19 crystals without moments, the electronic permittivity was typically 2% from the measured one, and at worst 35% too low."}, "notes": ["The indices and the reflectance, at normal incidence, hold well below the gap and above the vibrations, and the polarisability is by Clausius and Mossotti's relation. A single permittivity is a mean over directions, and the single index and the reflectance follow from the mean electronic permittivity. The principal indices are listed lowest first, and the birefringence is their spread.", "Tensors have x along a and y in the plane of a and b, and a Born tensor is that of the atom at its site's listed position, with a row for each direction of the field.", "The structure's stability wasn't tested in HSE06.", "The values leave out spin–orbit coupling.", "The remaining notes are on the crystal's structure and ground state.", "The gap in r²SCAN+rVV10 is typically 20 to 30% too narrow, by our tests.", "With spin–orbit coupling a gap in r²SCAN+rVV10 is usually too narrow, so it needn't be nearer the real one than the gap without."], "values": {"electronic_permittivity": 4.64, "refractive_index": 2.16, "principal_refractive_indices": [1.905, 2.149, 2.385], "birefringence": 0.48, "reflectance_below_the_gap": 0.134, "electronic_polarisability_Å3_per_formula_unit": 11.2, "electronic_permittivity_tensor": [[3.63, 0, 0], [0, 4.62, 0], [0, 0, 5.69]], "born_charges_e": [{"site": "K", "mean": 1.26, "tensor": [[1.28, 0, 0], [0, 1.32, 0], [0, 0, 1.2]]}, {"site": "Au", "mean": 0.2, "tensor": [[-0.49, 0, 0], [0, 0.42, -0.62], [0, -1.12, 0.65]]}, {"site": "Se", "mean": -1.46, "tensor": [[-0.79, 0, 0], [0, -1.74, 0], [0, 0, -1.85]]}]}, "structure": {"cell": {"a": 6.413, "b": 8.099, "c": 6.593}, "sites": [["K", "4c", 0, 0.3641, 0.25], ["Au", "4a", 0, 0, 0], ["Se", "4c", 0, 0.7785, 0.25]], "relaxed_in": "r²SCAN+rVV10", "starting_structure": "a measured one from the Crystallography Open Database"}, "ground_state": {"method": "r²SCAN+rVV10", "program": "dft", "energy_above_hull_meV_per_atom": 0, "magnetic_order": "none"}, "run_times": {"this_property": ["HSE06 single point (6 atoms, 32 k-points): 8 s on 16 vCPUs (AMD EPYC).", "HSE06 DFPT permittivity and Born charges with their ground state (6 atoms, 32 k-points, further k-points of its own for the field's response): 52 s on 16 vCPUs (AMD EPYC).", "Together these used 16 vCPU-minutes."]}}